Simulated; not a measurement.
{"formula": "Cs2TeBr6", "space_group": "Fm-3m", "property": "the gap's shift by zero-point motion and by warming, and its slope", "method": {"name": "the gap with temperature, starting from the crystal as relaxed in r²SCAN+rVV10", "program": "VASP 6.6.1; our DFT code; the learned potential PET-OMAD", "settings": {"functional": "r2SCAN"}, "run_in": "r²SCAN", "in_general": "Second-order perturbation theory (Allen, Heine and Cardona, non-adiabatic) shifts the ground state's band edges by PBEsol's or r²SCAN's harmonic phonons, corrected for long polar waves. Thermal expansion comes from a learned potential, which relaxes the crystal itself, and its effect from the ground state's method. Anharmonicity, spin–orbit coupling and excitons are omitted. PBE's zero-point shifts mostly lie within 25% of measured ones (Miglio and others, 2020), and slopes are usually too gentle. A run that names no functional takes r²SCAN where the tool allows that for the crystal, and otherwise PBEsol. In our tests on 15 crystals, r²SCAN's zero-point shifts were 40% over measured ones at the median. PBEsol's shifts are ABINIT's or Quantum ESPRESSO 7.5's, with our own pseudopotentials. r²SCAN's are VASP's, from displaced supercells. Our scripts join the sums and work out α, the expansion, supercells' force constants and, outside ABINIT, the longest waves."}, "values": {"zero-point_shift_of_the_gap_with_r²SCAN's_phonons_in_meV": null, "shift_of_the_gap_at_300_K_from_the_static_crystal's_with_r²SCAN's_phonons_in_meV": null, "change_of_the_gap_with_temperature_near_300_K_with_r²SCAN's_phonons_in_meV/K": null, "change_of_the_gap_with_temperature_near_300_K_at_a_fixed_lattice_with_r²SCAN's_phonons_in_meV/K": -0.99, "zero-point_shift_of_the_gap_at_a_fixed_lattice_with_r²SCAN's_phonons_in_meV": -171, "shift_of_the_gap_at_300_K_at_a_fixed_lattice_with_r²SCAN's_phonons_in_meV": -395, "band_gap_at_300_K_with_r²SCAN's_phonons_in_eV": null, "Fröhlich_coupling_α_of_the_more_strongly_coupled_carrier_with_r²SCAN's_phonons": 5.2}, "structure": {"cell": {"a": 10.866}, "sites": [["Cs", "8c", 0.25, 0.25, 0.25], ["Te", "4a", 0, 0, 0], ["Br", "24e", 0.2499, 0, 0]], "relaxed_in": "r²SCAN+rVV10", "starting_structure": "a measured one from the Crystallography Open Database"}, "notes_on_the_results": {"notes": ["The gap with temperature, by the non-adiabatic theory of Allen, Heine and Cardona in VASP, with r²SCAN's electrons and harmonic phonons in the ground state's own cell. Between the ground state's band edges this calculation has a gap of 2.13 eV.", "At a fixed lattice, zero-point motion moves the valence edge (at W) by +94 meV and the conduction edge (at L) by −76, and so the gap by −171. At 300 K these are +187, −207 and −395 meV.", "For comparison, the long-range field of polar phonons alone would bind a hole by 83 meV (α = 5.2, with ⟨√m⟩² = 2.3 electron masses), and an electron by 36 meV (α = 2.2, with ⟨√m⟩² = 0.42 electron masses). That is Fröhlich's αħω, with ε∞ = 4.0, ε₀ = 7.2 and a mean polar phonon of 16 meV. The Born charges and ε∞ are by perturbation theory in our DFT code, with r²SCAN.", "The phonons' mean energy is 11 meV. The atoms' root mean square displacements along one axis at 0 and 300 K are, in pm: Br 5.7 and 17.1; Te 4.0 and 13.1; Cs 5.3 and 17.6.", "The thermal expansion is left out, since in the learned potential PET-OMAD, which relaxes the structure in place of DFT, some modes change so steeply with strain that the approximation fails by 300 K, as it does near a soft mode or in a very anharmonic crystal. Taken at face value it gives a mean linear coefficient of 86.3 × 10⁻⁶/K.", "Without the expansion there are no totals. At a fixed lattice, the gap changes by −0.990 meV/K near 300 K.", "The phonons were calculated in one supercell, of 72 atoms and with one wave vector for its electrons, and interpolated to a mesh of 12×12×12, with a correction for longer polar waves. Halving that mesh moves the shifts at 0 and 300 K by 34 and 2 meV, and the slope by 0.15 meV/K, so they are rough. The sum's broadening, of 20 meV, makes the polar phonons' part of the slope a tenth or two too steep. The valence edge's shift was taken 0.10 Å⁻¹ from it, at the nearest point that the sums' meshes hold, which makes it less sure. Spin–orbit coupling is left out, which with Te can change an edge and its shift."]}, "run_times": {"this_calculation": ["Our DFT code, r²SCAN single point (9 atoms, 4×4×4 k-mesh): 7 s on 4 vCPUs (Intel Xeon).", "Our DFT code, r²SCAN DFPT permittivity and Born charges with their ground state (9 atoms, 4×4×4 k-mesh, 4×4×4 k-mesh for the field's response in a reduced basis): 53 s on 16 vCPUs (AMD EPYC).", "The learned potential PET-OMAD, relaxation, and quasi-harmonic phonons in supercells (9-atom unit cell): 33 s on 4 vCPUs (AMD EPYC)."]}}